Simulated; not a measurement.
{"formula": "TiRh4Zn2In", "space_group": "P4/mmm", "property": "optical response and colour of a metal", "method": {"name": "r²SCAN", "program": "dft", "known_error": "In our tests on 21 metals, its reflectance near 633 nm missed the measured one by 4 percentage points in the median, but by 19 to 28 in copper, TiN and AuAl₂, and in an earlier test by 38 in VN."}, "notes": ["The spectrum is that of independent particles, without local fields or spin–orbit coupling. The free electrons' damping isn't calculated, but taken as 0.1 eV. The transitions between bands are smeared by 0.1 eV, and their lifetimes, which would smooth peaks and dips, are left out.", "A reflectance is a flat surface's at normal incidence, and the colour is that of its mirror reflection in daylight. They and ε are means over polarisations. The film is free-standing and has that mean ε, and the sunlight is AM1.5G. The sphere is far smaller than the wavelength, and a value for a range is a mean over photon energy.", "The lowest plasmon is taken as the first energy at which ε₁ rises through zero with an ε₂ under 2, or under 5 if that zero is sharp. The strongest peak of energy loss can lie far higher. Over 8 eV ε₁ often grazes zero, so the plasmon can be many eV wide, and another zero could have counted. Its energy hasn't been tested against measurement."], "structure": {"cell": {"a": 4.3, "c": 6.211}, "sites": [["Ti", "1a", 0, 0, 0], ["Rh", "4i", 0, 0.5, 0.2409], ["Zn", "1b", 0, 0, 0.5], ["Zn", "1c", 0.5, 0.5, 0], ["In", "1d", 0.5, 0.5, 0.5]], "relaxed_in": "r²SCAN", "starting_structure": "a calculated one from the Open Quantum Materials Database"}, "values": {"unscreened_plasma_energy_of_free_electrons_eV": 3.65, "least_unscreened_plasma_energy_over_polarisations_eV": 3.56, "polarisation_of_plasmon_and_onset": "none, as they are those of the mean ε", "lowest_plasmon_eV": 13.53, "interband_onset_eV": null, "reflectance_percent": {"450 nm": 55, "550 nm": 54, "633 nm": 54, "650 nm": 55}, "permittivity_at_633_nm": {"ε1": 7.8, "ε2": 26}, "interband_ε2": {"0.5 eV": 32, "0.75 eV": 30, "1 eV": 29, "1.25 eV": 25, "1.5 eV": 21, "2 eV": 25, "3 eV": 21, "5 eV": 8.4}, "colour_CIELAB": {"L*": 79, "a*": 0, "b*": -1, "C*": 1}, "sunlight_absorbed_by_an_opaque_piece_percent": 45, "daylight_through_a_10_nm_film_percent": 17, "width_of_hyperbolic_range_eV": 0.0, "absorption_of_a_small_sphere_in_water_um2_per_um3": {"400 to 700 nm": 10, "700 to 1350 nm": 4.3}, "mean_interband_ε2_from_800_to_2500_nm": 27}, "ground_state": {"method": "r²SCAN", "program": "dft", "energy_above_hull_meV_per_atom": 0, "magnetic_order": "none"}, "notes_on_the_results": {"notes": ["The free electrons' plasma energy is 3.65 eV (3.6 across c and 3.8 along c). The mean ε₁ first rises through zero at 0.65 eV, but with an ε₂ of 36 that is too damped to count as a plasmon. The lowest zero that is sharp, or has little loss, is the plasmon at 13.53 eV.", "Up to 8 eV, the mean ε₂ of the transitions between bands has a local peak of 27 at 1.8 eV. It is already over 1 at 0.3 eV, the lowest energy that is looked at, so no onset is given. A clear window, in which it stays under 1 just above the plasmon, is looked for only where the plasmon lies under 5 eV.", "At 633 nm, depending on the polarisation, it reflects 55% across c and 52% along c, a contrast of 3 points.", "The absorption of a small sphere of it in water has no strong, clear peak between 0.5 and 5 eV, but rises to 61 μm² per μm³ by 5 eV. The sphere's plasmon needs ε₁ near −3.5 and a small ε₂.", "From 2.46 eV to 3.00 eV, ε₁ is negative for one polarisation and positive for another, and that is the widest of several such stretches. But to count as hyperbolic it has to be larger in size than ε₂ in both, and no such range is 0.05 eV wide. Within that stretch it comes nearest at 2.56 eV, where ε is 5.3 + 21i across c and −3.0 + 26i along c."]}, "run_times": {"this_property": ["r²SCAN single point with independent-particle optics (8 atoms, 490 k-points, 61 empty bands): 25 min on 4 vCPUs (AMD EPYC)."]}}